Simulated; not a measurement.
{"material": "amorphous SiO₂/largely crystalline HfO₂ with an oxide layer of 75% In and 25% Ho", "family": "dipole layers between amorphous silica and largely crystalline hafnia", "design": {"dopant": "Ho", "codopant": "In", "share": 75}, "added_cations_1e14_per_cm2": {"Ho": 1.81, "In": 5.44}, "method": "Learned potentials made this structure. NEP89 quenched the two films, and PET-MAD relaxed them, and then, with every mass set to 25 u, melted the middle of the stack at 5000 K, held it at 3200 K for 4.5 ps, cooled it to 1400 K in 9 ps and then to 100 K, and relaxed it. r²SCAN in our DFT code at 500 eV (PAW, Γ point, dipole correction) then relaxed it for up to 12 steps, towards 0.12 eV/Å. Atoms tagged 0 stayed where the potentials put them, and those tagged 2 moved as one body. The undoped stacks' and crystalline oxides' values were calculated beforehand in our DFT code, with the same PAW files. A threshold shift is the vacuum step of a blank, which is the same stack with a layer of HfO₂, less this stack's. The learned potential is poor for open 4f shells, so it melted Y in place of Ho, and only the DFT relaxation tells the two apart. There Ho is trivalent, with its 4f electrons held in the core, so their levels are left out of the gap.", "check_against_measurements": "This method missed its check: for six elements, differences between mean shifts were 0.32 V off, where 0.25 was allowed and predicting no change gives 0.44. That supports a large change's direction, and not its size. The other quantities are unchecked. No measured shift was compared for Ho. No measured shift was compared for In.", "limits": "There is no silicon channel, gate metal or fixed charge, and the layer was put at the interface by hand. The potentials have no explicit long-range electrostatics. PET-MAD's energies favour large dipoles more than r²SCAN's do, so it probably exaggerates differences between layers. The slab's free faces can set its gap. The melt's height is fixed by an assumed volume for each oxide, which the added thickness mostly repeats.", "note": "This is one small glass. Its step scatters from glass to glass by 0.6 to 1.2 V, depending on the layer, so only the mean of many is a prediction. A state's shares are as our DFT code divides it among the atoms, and another division would give other shares.", "caution": "Some of these results are doubtful; see the notes after them.", "zero_of_the_shifts": "The blank only adds HfO₂ to HfO₂, which should shift nothing, yet its vacuum step lies 0.26 ± 0.05 V from that of the stack with no layer, for an unknown cause. So the zero of these shifts is unsure by about that much, and those from the blank were mostly more negative than the measured ones. This layer's mean shift is negative from the blank and positive from the stack with no layer, so the calculation doesn't show which way it moves a threshold.", "threshold_shift_of_all_cells_V": {"mean": -0.193, "standard_error": 0.067, "cells": 126, "mean_from_the_stack_with_no_layer": 0.059}, "r2SCAN": {"vacuum_step_hafnia_less_silica_eV": -1.583, "slab_gap_eV": 3.049, "highest_filled_state_shares": {"O": 0.94, "Si": 0.03, "Hf": 0.0, "In": 0.03, "Ho": 0.0}, "lowest_empty_state_shares": {"O": 0.58, "Si": 0.01, "Hf": 0.08, "In": 0.32, "Ho": 0.0}, "threshold_shift_V": 0.09, "largest_force_left_eV_per_angstrom": 0.441, "dopants": {"Ho": {"effective_coordination_number": 6.08, "oxygen_bond_angstrom": 2.28, "share_of_its_oxygens_on_Si": 0.0, "share_of_its_oxygens_on_Hf": 1.0}, "In": {"effective_coordination_number": 4.37, "oxygen_bond_angstrom": 2.078, "share_of_its_oxygens_on_Si": 0.43, "share_of_its_oxygens_on_Hf": 0.57}}, "Si_O_Si_bridges": 43, "oxygens_on_one_Si": 10, "O_O_bonds": 0}, "HSE06_on_that_structure": {"vacuum_step_hafnia_less_silica_eV": -1.675, "slab_gap_eV": 4.163}, "structure_from_the_learned_potentials": {"cell_angstrom": [10.5, 10.5, 29.0], "elements": "O Si Si O O Si Si O O Si O O Si O O O O O Si O O O O O O O O O Si O O Si O O O Si Si O O O Si O O O Si O O Si O O Si Si Si O Si O O O O Si O O Si Si Si O Si Si O O O O Hf Hf O Hf Hf O O O Hf Hf O O O O O O O O O O Hf O O O Hf Hf Hf O O O O O O Hf O Hf O O O O O O O O O Hf Hf Hf O O O Hf O O O Hf O O Hf Hf Hf O O Hf O O Hf O O Hf O Hf O O In Ho In O In O O O In O Ho In O O O In O O", "tags": "10001011111010010011000010101010111011110000100001011100011010100010011012111211221212221212222112122111222112121122222121111112121121222211112211111111111111111111", "positions_angstrom": [[10.184, 10.389, 10.206], [2.773, 7.508, 6.146], [5.548, 6.995, 6.95], [3.584, 1.217, 7.891], [2.624, 1.295, 10.483], [3.217, 6.475, 8.656], [9.88, 5.599, 10.686], [2.331, 2.77, 12.787], [4.719, 10.276, 9.847], [6.104, 7.824, 12.629], [8.276, 2.375, 9.496], [2.497, 7.604, 7.745], [2.334, 1.3, 12.099], [8.548, 8.969, 5.988], [0.393, 4.509, 6.725], [0.536, 8.647, 12.144], [6.854, 7.806, 7.462], [10.115, 5.268, 9.088], [3.949, 1.166, 9.495], [5.263, 6.583, 12.003], [9.142, 8.653, 8.558], [6.147, 5.694, 6.188], [2.276, 0.732, 5.758], [8.913, 0.657, 7.525], [3.27, 5.14, 12.761], [10.33, 0.14, 5.381], [0.725, 0.878, 12.386], [8.212, 4.478, 7.432], [10.341, 10.104, 11.793], [4.796, 1.503, 5.608], [9.352, 4.135, 11.207], [2.027, 4.667, 6.678], [2.973, 6.798, 10.219], [9.124, 10.108, 12.859], [4.937, 2.382, 9.93], [0.05, 9.358, 8.979], [5.381, 3.928, 9.667], [3.259, 0.324, 12.907], [5.98, 0.48, 12.031], [0.834, 6.054, 11.308], [6.69, 4.342, 6.889], [7.545, 0.778, 5.265], [4.416, 7.71, 5.994], [2.776, 3.269, 6.269], [6.128, 10.093, 10.692], [5.593, 3.934, 8.031], [2.401, 5.958, 5.71], [9.656, 5.201, 7.54], [9.346, 6.672, 6.929], [7.443, 2.664, 12.164], [8.824, 0.057, 5.993], [3.31, 3.784, 13.57], [1.507, 7.551, 11.159], [1.025, 8.295, 9.764], [1.202, 10.078, 6.086], [2.55, 5.073, 8.166], [4.798, 6.534, 8.31], [8.942, 6.773, 11.222], [4.272, 4.832, 10.403], [6.364, 1.635, 6.022], [6.816, 4.327, 10.29], [6.475, 1.238, 7.604], [7.991, 3.338, 10.817], [3.366, 1.736, 6.376], [7.773, 1.135, 8.587], [0.888, 9.844, 7.676], [3.854, 6.041, 11.531], [8.456, 7.984, 7.254], [6.737, 3.186, 5.777], [2.761, 7.556, 12.264], [7.319, 0.032, 9.683], [1.851, 8.677, 5.492], [4.63, 3.104, 19.622], [4.585, 2.171, 23.31], [2.859, 1.608, 16.314], [8.064, 3.155, 19.556], [1.137, 8.475, 19.605], [2.834, 1.022, 23.734], [9.77, 2.045, 19.818], [8.203, 9.748, 18.013], [2.832, 10.088, 22.206], [6.337, 10.087, 22.204], [2.846, 1.974, 19.734], [4.584, 3.424, 21.728], [7.318, 7.273, 13.499], [6.337, 8.714, 23.674], [9.835, 8.713, 23.686], [8.096, 8.676, 21.723], [4.47, 9.755, 18.016], [2.832, 6.275, 23.735], [6.447, 2.026, 19.682], [4.585, 0.699, 21.919], [9.832, 4.833, 22.21], [8.084, 5.952, 21.915], [6.336, 1.022, 23.733], [2.782, 9.794, 20.005], [8.018, 8.633, 19.649], [4.584, 7.421, 23.306], [2.819, 5.851, 18.501], [1.076, 8.675, 21.723], [8.087, 3.426, 21.726], [9.915, 9.846, 20.024], [6.293, 9.766, 20.062], [8.276, 1.961, 17.752], [1.084, 0.702, 21.917], [2.831, 4.834, 22.213], [4.583, 5.949, 21.92], [1.099, 3.059, 19.66], [6.299, 4.542, 19.919], [6.336, 3.463, 23.681], [10.104, 3.052, 15.254], [8.087, 0.702, 21.914], [1.105, 9.716, 18.012], [2.784, 4.54, 20.09], [1.083, 3.424, 21.73], [2.83, 8.714, 23.674], [6.334, 6.274, 23.733], [8.087, 2.169, 23.308], [6.334, 4.835, 22.21], [6.273, 1.707, 13.455], [4.586, 8.674, 21.723], [6.568, 7.374, 19.193], [1.154, 6.985, 17.97], [4.586, 2.837, 16.111], [9.641, 7.327, 19.478], [0.988, 1.789, 18.032], [9.964, 4.608, 20.046], [8.086, 7.421, 23.306], [4.386, 6.955, 17.985], [9.83, 3.461, 23.684], [9.841, 0.535, 18.212], [2.876, 0.58, 18.139], [1.081, 7.422, 23.307], [2.821, 7.274, 19.932], [9.831, 6.27, 23.735], [9.835, 10.083, 22.208], [9.834, 1.018, 23.735], [1.082, 5.95, 21.919], [4.621, 8.433, 19.494], [1.143, 4.406, 17.971], [4.226, 4.319, 17.947], [10.036, 5.721, 18.415], [2.834, 3.464, 23.685], [1.084, 2.168, 23.312], [6.287, 4.082, 16.257], [2.918, 4.013, 15.163], [1.352, 3.006, 16.23], [6.355, 0.536, 17.847], [9.24, 7.552, 13.155], [5.708, 1.308, 15.657], [3.31, 8.961, 13.756], [7.906, 1.787, 14.6], [5.271, 8.726, 13.658], [2.54, 9.006, 15.589], [8.161, 3.253, 16.057], [6.467, 8.623, 11.225], [6.118, 5.593, 17.944], [0.623, 8.738, 15.978], [4.779, 3.073, 13.855], [8.372, 4.719, 17.886], [10.128, 0.158, 16.1], [9.768, 1.074, 14.28], [4.626, 1.856, 18.0], [9.995, 7.344, 15.074]]}, "structure_after_r2SCAN": {"cell_angstrom": [10.5, 10.5, 29.0], "elements": "O Si Si O O Si Si O O Si O O Si O O O O O Si O O O O O O O O O Si O O Si O O O Si Si O O O Si O O O Si O O Si O O Si Si Si O Si O O O O Si O O Si Si Si O Si Si O O O O Hf Hf O Hf Hf O O O Hf Hf O O O O O O O O O O Hf O O O Hf Hf Hf O O O O O O Hf O Hf O O O O O O O O O Hf Hf Hf O O O Hf O O O Hf O O Hf Hf Hf O O Hf O O Hf O O Hf O Hf O O In Ho In O In O O O In O Ho In O O O In O O", "tags": "10001011111010010011000010101010111011110000100001011100011010100010011012111211221212221212222112122111222112121122222121111112121121222211112211111111111111111111", "positions_angstrom": [[10.17, 10.487, 10.079], [2.773, 7.508, 6.146], [5.548, 6.995, 6.95], [3.584, 1.217, 7.891], [2.499, 1.193, 10.273], [3.217, 6.475, 8.656], [9.815, 5.556, 10.66], [1.918, 2.956, 12.247], [4.686, 10.176, 9.746], [5.915, 7.86, 12.637], [8.27, 2.333, 9.54], [2.497, 7.604, 7.745], [2.169, 1.396, 11.852], [8.548, 8.969, 5.988], [0.393, 4.509, 6.725], [0.079, 8.601, 12.051], [6.854, 7.806, 7.462], [10.115, 5.268, 9.088], [3.91, 1.068, 9.451], [5.105, 6.553, 12.091], [9.142, 8.653, 8.558], [6.147, 5.694, 6.188], [2.276, 0.732, 5.758], [8.913, 0.657, 7.525], [2.869, 5.395, 12.387], [10.33, 0.14, 5.381], [0.742, 0.698, 12.312], [8.212, 4.478, 7.432], [10.156, 10.14, 11.658], [4.796, 1.503, 5.608], [9.368, 4.067, 11.203], [2.027, 4.667, 6.678], [3.008, 6.841, 10.237], [8.774, 10.267, 12.447], [4.876, 2.292, 9.956], [0.05, 9.358, 8.979], [5.405, 3.784, 9.636], [3.394, 0.792, 12.691], [5.967, 0.431, 11.851], [0.688, 6.184, 11.318], [6.69, 4.342, 6.889], [7.545, 0.778, 5.265], [4.416, 7.71, 5.994], [2.776, 3.269, 6.269], [6.106, 9.994, 10.572], [5.593, 3.934, 8.031], [2.401, 5.958, 5.71], [9.656, 5.201, 7.54], [9.346, 6.672, 6.929], [7.576, 2.494, 12.287], [8.824, 0.057, 5.993], [2.825, 3.986, 13.084], [1.352, 7.692, 11.237], [1.043, 8.353, 9.776], [1.202, 10.078, 6.086], [2.55, 5.073, 8.166], [4.798, 6.534, 8.31], [8.672, 6.592, 11.074], [4.301, 4.75, 10.28], [6.364, 1.635, 6.022], [6.751, 4.137, 10.441], [6.475, 1.238, 7.604], [8.014, 3.224, 10.905], [3.366, 1.736, 6.376], [7.773, 1.135, 8.587], [0.888, 9.844, 7.676], [3.906, 5.936, 11.298], [8.456, 7.984, 7.254], [6.737, 3.186, 5.777], [2.505, 8.156, 12.238], [7.312, -0.048, 9.605], [1.851, 8.677, 5.492], [4.092, 3.126, 18.883], [4.09, 2.266, 22.549], [2.236, 1.854, 15.594], [7.548, 3.286, 18.85], [0.666, 8.579, 18.894], [2.339, 1.117, 22.973], [9.272, 2.167, 19.174], [7.683, 9.925, 17.263], [2.337, 10.183, 21.446], [5.843, 10.182, 21.444], [2.304, 2.07, 18.903], [4.09, 3.518, 20.967], [7.106, 7.311, 13.554], [5.842, 8.809, 22.914], [9.34, 8.808, 22.925], [7.601, 8.77, 20.962], [4.115, 9.867, 17.239], [2.338, 6.37, 22.974], [5.938, 2.134, 18.909], [4.09, 0.794, 21.158], [9.338, 4.928, 21.45], [7.59, 6.046, 21.154], [5.841, 1.117, 22.972], [2.342, 9.871, 19.193], [7.508, 8.775, 18.88], [4.09, 7.516, 22.546], [2.329, 5.978, 17.808], [0.582, 8.77, 20.962], [7.592, 3.52, 20.965], [9.378, 9.962, 19.318], [5.799, 9.849, 19.356], [7.813, 2.171, 17.1], [0.589, 0.797, 21.157], [2.336, 4.929, 21.452], [4.088, 6.044, 21.159], [0.601, 3.184, 18.896], [5.816, 4.661, 19.16], [5.841, 3.558, 22.92], [9.466, 3.31, 14.451], [7.592, 0.797, 21.154], [0.53, 9.898, 17.378], [2.28, 4.63, 19.355], [0.589, 3.519, 20.97], [2.336, 8.809, 22.914], [5.84, 6.368, 22.973], [7.592, 2.264, 22.548], [5.84, 4.93, 21.449], [5.626, 1.729, 13.186], [4.091, 8.769, 20.962], [6.088, 7.486, 18.419], [0.726, 7.165, 17.307], [3.929, 3.044, 15.539], [9.148, 7.482, 18.701], [0.352, 1.999, 17.248], [9.448, 4.763, 19.249], [7.591, 7.516, 22.545], [3.888, 7.057, 17.242], [9.336, 3.556, 22.924], [9.307, 0.711, 17.577], [2.425, 0.518, 17.157], [0.586, 7.517, 22.546], [2.366, 7.37, 19.247], [9.337, 6.364, 22.974], [9.34, 10.178, 21.448], [9.34, 1.113, 22.975], [0.587, 6.045, 21.158], [4.172, 8.558, 18.743], [0.649, 4.589, 17.207], [3.716, 4.411, 17.249], [9.549, 5.915, 17.609], [2.34, 3.559, 22.925], [0.589, 2.263, 22.552], [5.72, 4.088, 15.631], [2.333, 4.226, 14.622], [0.677, 3.165, 15.518], [5.933, 0.727, 16.825], [8.993, 7.408, 12.929], [4.761, 1.268, 14.944], [3.214, 9.458, 13.678], [7.074, 1.647, 14.632], [5.092, 8.825, 13.617], [2.125, 9.634, 15.384], [7.662, 3.528, 15.459], [6.335, 8.525, 11.18], [5.618, 5.718, 17.224], [0.172, 9.04, 15.404], [4.322, 3.355, 13.318], [7.858, 4.954, 17.073], [9.639, 0.377, 15.421], [8.887, 1.34, 13.718], [4.125, 1.909, 17.247], [9.777, 7.338, 14.843]]}, "notes_on_the_results": {"known_limit": "Where our DFT code holds a lanthanide's 4f shell in the core, it uses pslibrary's PAW files with an added f projector. That projector was set by agreement with VASP, so a repeat in VASP isn't wholly independent. "}, "run_times": ["melt and quench of 2 cells with the learned potential PET-MAD, 64 runs (164 atoms): 1,989 to 6,169 s each on 4 vCPUs (AMD EPYC, Intel Xeon).", "r²SCAN relaxation in our DFT code, 128 runs (164 atoms): 141 to 1,187 s each on 16 vCPUs (AMD EPYC, Intel Xeon).", "HSE06 single point in our DFT code, 4 runs (164 atoms): 423 to 1,317 s each on 16 vCPUs (AMD EPYC, Intel Xeon)."]}